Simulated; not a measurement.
{"formula": "Sc6Fe2Ge", "space_group": "Immm", "property": "orbital make-up of the electronic states", "method": {"name": "r²SCAN, with Löwdin's projections of the states", "program": "our DFT code", "known_error": "In our tests on 61 crystals, our DFT code and VASP agreed within 0.05 eV on a centre and 1 point on a share nine times in ten, but another choice of orbitals often changes a share by 10 to 60% of itself, and typically moves a centre by 0.1 eV, or by 0.3 for an early metal's d and 0.7 for a metal's p."}, "notes": ["Our DFT code projects the states on free atoms' orbitals, made orthogonal by Löwdin's method, and our own script averages over energy, so counts and shares are approximate.", "A shell's centre is the mean energy of the middle 80% of its filled states, over all its element's atoms, and its marks are the means around their 10% and 90% points. Its count includes its share of the bonds, so a formally empty shell has one too.", "Energies are from the Fermi level, and states are counted down to −12 eV, or −17 for Sc 3d, Ge 4s and Ge 4p. A shell may have gaps between its marks, so its centre is a mean and needn't be a level. Weight in a distant band can pull a mark far out, and the centre too.", "Densities of states are of both spins, and are converged to about 5%, except beside narrow peaks and in dips. Those at the Fermi level are averaged over about 0.1 eV, so beside a steep edge they take in its tail.", "The rest of the states lies in shells that aren't named, such as most elements' outer s, or in no orbital, as between the atoms. Most metals' empty p shells aren't projected on, so their neighbours' counts and shares take in part of that weight.", "The d shell of Sc is wide enough to take in part of the neighbours' states, so its weight in the filled states and at the Fermi level can be too high.", "The remaining notes are on the crystal's structure and ground state.", "r²SCAN puts the magnetic metals Cr, Fe and Co too low in energy beside many of their compounds, so one that has been made can seem unstable, most of all where that element is among its competing phases.", "r²SCAN can give a metal moments that are too large, or that the real one lacks, and can choose the wrong order."], "caution": "The crystal's structure or ground state is in some doubt; see the notes after the results.", "structure": {"cell": {"a": 8.917, "b": 8.772, "c": 9.186}, "sites": [["Sc", "8l", 0, 0.2945, 0.2411], ["Sc", "8m", 0.2046, 0, 0.1817], ["Sc", "8n", 0.2735, 0.3174, 0], ["Fe", "4g", 0, 0.1283, 0], ["Fe", "4i", 0, 0, 0.3834], ["Ge", "2b", 0, 0.5, 0.5], ["Ge", "2d", 0.5, 0, 0.5]], "relaxed_in": "r²SCAN", "starting_structure": "a calculated one from the Alexandria database"}, "values": {"filled_shells": {"Sc 3d": {"electrons_per_atom": 1.9, "centre_eV": -1.43, "lower_mark_eV": -3.3, "upper_mark_eV": -0.2}, "Fe 3d": {"electrons_per_atom": 6.9, "centre_eV": -2.24, "lower_mark_eV": -3.5, "upper_mark_eV": -0.8}, "Ge 4s": {"electrons_per_atom": 1.5, "centre_eV": -8.78, "lower_mark_eV": -9.1, "upper_mark_eV": -6.2}, "Ge 4p": {"electrons_per_atom": 3.5, "centre_eV": -2.61, "lower_mark_eV": -4.1, "upper_mark_eV": -1.2}}, "states_at_the_fermi_level_per_eV_per_atom": 0.72, "mean_states_per_eV_per_atom_in_ranges_from_the_fermi_level": {"−1.5 to 0 eV": 0.89, "−0.3 to 0 eV": 0.81, "0 to 0.3 eV": 0.68, "0 to 1.5 eV": 1.27}, "shares_at_the_fermi_level_percent": {"Sc 3d": 64, "Fe 3d": 18, "Ge 4p": 1, "the rest": 16}, "states_at_the_fermi_level_per_eV_per_atom_of_its_element": {"Sc 3d": 0.69, "Fe 3d": 0.59, "Ge 4s": 0.014, "Ge 4p": 0.087}}, "ground_state": {"method": "r²SCAN", "program": "our DFT code", "energy_above_hull_meV_per_atom": 98, "magnetic_order": "ferromagnetic", "kind_of_order_is_decided_in_this_method": false}, "notes_on_the_results": {"notes": ["Within 1.5 eV of the Fermi level the density of states, per eV and atom and averaged over about 0.1 eV, is highest (1.94) at +1.10 eV. Within 1.5 eV of the Fermi level it is lowest (0.61) at −0.70 eV.", "The remaining notes are on the crystal's structure and ground state.", "The magnetic order is undecided, since the lowest states are too close to rank with confidence."]}, "run_times": {"this_property": ["Our DFT code, r²SCAN single point with density of states (18 atoms, 6×6×6 k-mesh, 11×11×11 k-mesh for the density of states, spin-polarised): 3.2 min on 16 vCPUs (AMD EPYC)."]}}